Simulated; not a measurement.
{"formula": "V3Rh3Ir2", "space_group": "Immm", "property": "optical response and colour of a metal", "method": {"name": "r²SCAN", "program": "dft", "known_error": "In our tests on 21 metals, its reflectance near 633 nm missed the measured one by 4 percentage points in the median, but by 19 to 28 in copper, TiN and AuAl₂, and in an earlier test by 38 in VN."}, "notes": ["The spectrum is that of independent particles, without local fields or spin–orbit coupling. The free electrons' damping isn't calculated, but taken as 0.1 eV. The transitions between bands are smeared by 0.1 eV, and their lifetimes, which would smooth peaks and dips, are left out.", "A reflectance is a flat surface's at normal incidence, and the colour is that of its mirror reflection in daylight. They and ε are means over polarisations. The film is free-standing and has that mean ε, and the sunlight is AM1.5G. The sphere is far smaller than the wavelength, and a value for a range is a mean over photon energy.", "These are the figures of the magnetic order that is given, and can change much with that order. The plasma energy and colour can be far off if the moments are false.", "The lowest plasmon is taken as the first energy at which ε₁ rises through zero with an ε₂ under 2, or under 5 if that zero is sharp.", "The remaining notes are on the crystal's structure and ground state.", "r²SCAN can give a metal moments that are too large, or that the real one lacks, and can choose the wrong order."], "caution": "The crystal's structure or ground state is in some doubt; see the notes after the results.", "values": {"unscreened_plasma_energy_of_free_electrons_eV": 4.66, "least_unscreened_plasma_energy_over_polarisations_eV": 3.33, "polarisation_of_plasmon_and_onset": "along b", "lowest_plasmon_eV": null, "interband_onset_eV": null, "reflectance_percent": {"450 nm": 68, "550 nm": 67, "633 nm": 67, "650 nm": 67}, "permittivity_at_633_nm": {"ε1": -0.16, "ε2": 49}, "interband_ε2": {"0.5 eV": 92, "0.75 eV": 61, "1 eV": 56, "1.25 eV": 49, "1.5 eV": 50, "2 eV": 48, "3 eV": 28, "5 eV": 8.1}, "plasmonic_quality_−ε1/ε2_at_633_nm": 0.0, "colour_CIELAB": {"L*": 86, "a*": 0, "b*": -1, "C*": 1}, "sunlight_absorbed_by_an_opaque_piece_percent": 32, "daylight_through_a_10_nm_film_percent": 8, "width_of_hyperbolic_range_eV": 0.0, "absorption_of_a_small_sphere_in_water_um2_per_um3": {"400 to 700 nm": 6.7, "700 to 1350 nm": 2.7}, "mean_interband_ε2_from_800_to_2500_nm": 58}, "structure": {"cell": {"a": 3.68, "b": 3.893, "c": 15.357}, "sites": [["V", "2a", 0, 0, 0], ["V", "4j", 0.5, 0, 0.3669], ["Rh", "2c", 0.5, 0.5, 0], ["Rh", "4j", 0.5, 0, 0.1212], ["Ir", "4i", 0, 0, 0.2541]], "relaxed_in": "r²SCAN", "starting_structure": "a calculated one from the Alexandria database"}, "ground_state": {"method": "r²SCAN", "program": "dft", "energy_above_hull_meV_per_atom": 87, "magnetic_order": "ferromagnetic", "kind_of_order_is_decided_in_this_method": false}, "notes_on_the_results": {"notes": ["The free electrons' plasma energy is 4.66 eV (5.2 along a, 5.2 along b and 3.3 along c). The plasmon is given for light polarised along b, where the crystal conducts best. That polarisation's ε₁ first rises through zero at 1.28 eV, but with an ε₂ of 49 that is too damped to count as a plasmon. That polarisation has no plasmon up to 24 eV.", "For light polarised along b, the ε₂ of the transitions between bands is already over 1 at 0.3 eV, the lowest energy that is looked at, so no onset is given.", "At 633 nm, by axis, ε is 7.0 + 44i along a, −1.5 + 45i along b and −6.0 + 59i along c. Depending on the polarisation, it reflects 63% along a, 66% along b and 71% along c, a contrast of 7 points by the unrounded values.", "The absorption of a small sphere of it in water has no strong, clear peak between 0.5 and 5 eV, but rises to 49 μm² per μm³ by 5 eV. The sphere's plasmon needs ε₁ near −3.5 and a small ε₂.", "From 0.43 eV to 1.28 eV, ε₁ is negative for one polarisation and positive for another, and that is the widest of several such stretches. But to count as hyperbolic it has to be larger in size than ε₂ in both, and no such range is 0.05 eV wide. Within that stretch it comes nearest at 0.83 eV, where ε is −5.5 + 46i along a, −17 + 67i along b and 18 + 74i along c.", "The remaining notes are on the crystal's structure and ground state.", "The magnetic order is undecided, since the lowest states are too close to rank with confidence."]}, "run_times": {"this_property": ["r²SCAN single point with independent-particle optics (8 atoms, 1,024 k-points, 512-point k-mesh for the optics, 140 bands, k·p interpolation between the k-points, spin-polarised): 92 s on 16 vCPUs (AMD EPYC)."]}}